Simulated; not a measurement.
{"formula": "BaLaCuS3", "space_group": "Pnma", "property": "Seebeck coefficient against doping and temperature", "of": {"carriers": "holes"}, "method": {"name": "Boltzmann equation at a constant relaxation time, on r²SCAN's bands with spin–orbit coupling", "program": "The DFT code and BoltzTraP2 26.3.1", "known_error": "In our only tests with gaps over 1 eV in r²SCAN, on three oxides and TiCoSb, whose gaps reach 2.2 eV, it fell short of all 14 measured coefficients, typically by a third. Our checks add no k-points between the lines that a note describes, so a value can occasionally be off by several times what they show, above all where many bands cross near an edge, as in a supercell."}, "notes": ["Each mass is that of one parabolic band with as many holes and the same conductivity or Seebeck coefficient.", "The values without an axis are for grains of all orientations side by side.", "While one sign of carrier conducts, the coefficient depends on how the relaxation time changes with energy, and not on its length. The second set of values has scattering in proportion to the density of states, which in doped crystals missed measurements by more, nearly always falling short, and sometimes had the wrong sign.", "Doping only moves the Fermi level in the static crystal's bands, which is crude at 10²¹ per cm³. Phonon drag and polarons are left out, and whether the crystal can be so doped or so heated isn't calculated.", "The remaining notes are on the crystal's structure and ground state.", "r²SCAN puts Cu's and Ag's filled d levels too high, so such a compound's gap is typically 0.6 to 1.1 eV too narrow, and can close."], "caution": "Some of these results are doubtful; see the notes after them.", "structure": {"cell": {"a": 11.365, "b": 4.244, "c": 11.833}, "sites": [["Ba", "4c", 0.183, 0.25, 0.0086], ["La", "4c", 0.011, 0.25, 0.6814], ["Cu", "4c", 0.2533, 0.25, 0.2918], ["S", "4c", 0.1124, 0.25, 0.4402], ["S", "4c", 0.2747, 0.25, 0.7055], ["S", "4c", 0.4483, 0.25, 0.3497]], "relaxed_in": "r²SCAN", "starting_structure": "a calculated one from the Materials Project"}, "values": {"net_doping_per_cm3": [1e+18, 1e+19, 1e+20, 1e+21], "seebeck_coefficient_microvolt_per_K": {"300 K": [568, 373, 205, 120], "600 K": [738, 540, 348, 182], "900 K": [728, 603, 407, 219]}, "seebeck_coefficient_with_scattering_by_density_of_states_microvolt_per_K": {"300 K": [470, 274, 92, 13], "600 K": [612, 414, 222, 91], "900 K": [414, 496, 306, 143]}, "seebeck_coefficient_by_axis_microvolt_per_K": {"a": {"300 K": [550, 355, 182, 106], "600 K": [713, 516, 324, 165], "900 K": [662, 578, 383, 197]}, "b": {"300 K": [639, 445, 279, 151], "600 K": [787, 589, 393, 205], "900 K": [768, 630, 433, 236]}, "c": {"300 K": [527, 330, 150, 35], "600 K": [657, 459, 266, 108], "900 K": [653, 531, 336, 159]}}, "conductivity_over_relaxation_time_1e18_per_ohm_m_s": {"300 K": [0.013, 0.13, 1.1, 6.0], "600 K": [0.0072, 0.072, 0.7, 5.9], "900 K": [0.0063, 0.06, 0.6, 5.6]}, "conductivity_over_relaxation_time_by_axis_1e18_per_ohm_m_s": {"a": {"300 K": [0.0091, 0.089, 0.71, 3.1], "600 K": [0.0042, 0.042, 0.4, 3.0], "900 K": [0.0033, 0.031, 0.3, 2.7]}, "b": {"300 K": [0.012, 0.12, 1.2, 11], "600 K": [0.012, 0.12, 1.2, 12], "900 K": [0.012, 0.12, 1.2, 12]}, "c": {"300 K": [0.018, 0.17, 1.3, 3.7], "600 K": [0.0058, 0.058, 0.53, 3.0], "900 K": [0.0035, 0.033, 0.32, 2.4]}}, "undoped_seebeck_coefficient_microvolt_per_K": {"600 K": -737, "900 K": -538}, "undoped_seebeck_coefficient_with_scattering_by_density_of_states_microvolt_per_K": {"600 K": -1016, "900 K": -728}, "undoped_seebeck_coefficient_by_axis_microvolt_per_K": {"a": {"600 K": -865, "900 K": -643}, "b": {"600 K": -721, "900 K": -472}, "c": {"600 K": -614, "900 K": -580}}, "undoped_conductivity_over_relaxation_time_1e18_per_ohm_m_s": {"600 K": 2.8e-05, "900 K": 0.0034}, "undoped_conductivity_over_relaxation_time_by_axis_1e18_per_ohm_m_s": {"a": {"600 K": 2.2e-05, "900 K": 0.0026}, "b": {"600 K": 4.6e-05, "900 K": 0.0055}, "c": {"600 K": 1.7e-05, "900 K": 0.002}}, "undoped_carriers_of_each_sign_per_cm3": {"600 K": 710000000000000.0, "900 K": 8.9e+16}, "fermi_level_below_the_valence_band_top_eV": {"300 K": [-0.1, -0.04, 0.02, 0.11], "600 K": [-0.3, -0.18, -0.06, 0.08], "900 K": [-0.52, -0.34, -0.16, 0.04]}, "conductivity_mass_in_electron_masses": {"300 K": [2.1, 2.2, 2.6, 4.7], "600 K": [3.9, 3.9, 4.0, 4.8], "900 K": [4.7, 4.7, 4.7, 5.1]}, "seebeck_mass_in_electron_masses": {"300 K": [1.8, 1.8, 2.2, 4.5], "600 K": [3.3, 3.3, 3.5, 4.1], "900 K": [3.6, 3.6, 3.7, 3.8]}, "highest_power_factor_over_relaxation_time_1e10_W_per_m_K2_s": {"300 K": 8.7, "600 K": 20, "900 K": 27}, "doping_at_that_power_factor_per_cm3": {"300 K": 1e+21, "600 K": 1e+21, "900 K": 1e+21}, "seebeck_coefficient_at_that_power_factor_microvolt_per_K": {"300 K": 120, "600 K": 182, "900 K": 219}, "gap_of_these_bands_eV": 1.27}, "ground_state": {"method": "r²SCAN", "program": "dft", "energy_above_hull_meV_per_atom": 0, "magnetic_order": "none"}, "notes_on_the_results": {"notes": ["The undoped crystal's own electrons and holes change the coefficient by 10 μV/K or more up to 10¹⁸ per cm³ at 900 K, and the second set's often at heavier doping and lower temperature too. Those values hang on the gap, and on giving electrons and holes the same relaxation time. r²SCAN usually makes a gap too narrow.", "The bands have a gap of 1.27 eV, against a gap of 1.28 eV without spin–orbit coupling. r²SCAN puts empty f bands too low and filled ones too high, so these results would be unreliable if the narrow f bands of La lay near a band edge, which this calculation doesn't tell.", "Within 0.3 eV of their top, the valence bands have maxima at Γ (one valley).", "The sums count the calculated bands' states within 1.2 eV of the band edges, with BoltzTraP2's limit on the Fermi function's argument (fd._FD_XMAX) set to 60. For the second set, our script finds the mean squared velocity at each energy in bins of 0.005 meV, on up to eight randomly shifted k-meshes.", "BoltzTraP2 interpolated the bands from 369 k-points that symmetry leaves distinct, and misses further points near the edges by about 2 meV. The crystal's lattice planes lie up to 11.8 Å apart, so each k-point near a band edge was put on a line of 16 across the zone, at right angles to those planes. As a check, the sums were repeated with lines of half as many, and with a Fourier series that is smoother from one line to the next, each time with other random shifts. That changes the given tables of Seebeck coefficients and conductivities by 4% or less, with a coefficient's size taken as at least 86 μV/K and at most 500.", "The undoped values hang on the gap, and the coefficient above all on the assumption that electrons and holes have the same relaxation time. At 600 and 900 K they hold only for a perfect crystal, since a real one's defects can outnumber so few carriers. At 300 K so few carriers cross the gap that they aren't given.", "The highest power factor is sought among the dopings of 10¹⁷ to 10²¹ per cm³ that give the coefficient the carriers' own sign, and leave the Fermi level within 0.5 eV of the gap. At 300, 600 and 900 K it is still rising at one of those limits."]}, "run_times": {"this_property": ["r²SCAN+SOC single point with band energies, 3 runs (24 atoms, 20 k-points): from 44 s (bands at 24 k-points) to 73 s (bands at 56 k-points) on 16 vCPUs (AMD EPYC), summing to 3.1 min.", "r²SCAN+SOC single point with band energies, 2 runs (24 atoms, 20 k-points, bands at 136 k-points): 11 to 15 min each on 16 vCPUs (Intel Xeon).", "BoltzTraP2, band interpolation and Boltzmann transport, 3 runs (24 atoms, 21 bands): from 11 s (199 irreducible k-points) to 13 s (369 irreducible k-points) on 4 vCPUs (AMD EPYC), summing to 36 s.", "BoltzTraP2, band interpolation and search for valleys (24 atoms, 21 bands, 103 irreducible k-points): 4 s on 4 vCPUs (Intel Xeon).", "Together these used 7.7 vCPU-hours."]}}